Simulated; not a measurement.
{"material": "amorphous Ti₀.₉Ta₀.₁O₂.₀₅ on monolayer MoSe₂", "family": "amorphous insulators on monolayer channels", "design": {"channel": "MoSe2", "host": "Ti", "guest": "Ta", "share": 0.1, "nitrogen": 0}, "what": "one periodic stack of amorphous Ti₀.₉Ta₀.₁O₂.₀₅ and monolayer MoSe₂, with two interfaces", "formula": "Mo12Ta4Ti36H8O86Se24", "method": "A stack is periodic, with one perfect trigonal prismatic sheet of 12 formula units between the two faces of a film of the insulator. The film was melted and quenched alone by the learned potential PET-MAD, with every mass set to 25 u, and four hydrogens on each face, which extra anions balance (two H₂O in an oxide). Restraints kept it within 21 Å, the anions apart, and each hydrogen on an anion near its face. That potential, with D3's dispersion, laid the sheet on the film and set the stack's height. Then r²SCAN+rVV10 relaxed its atoms for up to about eight steps at Γ, and r²SCAN at one other k-point lined up the sheet and the film's middle by the potentials at their atoms. The insulator's edges are medians over 6 cells of the glass alone, which PET-MAD quenched and r²SCAN relaxed. They are from PBE0 with 1/ε∞ of exact exchange, in one snapshot of PET-MAD's zero-point and 300 K vibrations. The sheet is cut from the 2H crystal, as r²SCAN+rVV10 relaxes that. Its edges are the free sheet's in HSE06, each moved as spin–orbit coupling moves r²SCAN's. The code is our DFT code, but for the crystal, the spin–orbit shifts and the glass's ε∞, which are VASP's.", "check_against_measurements": {"summary": "This method failed its check, against 20 barriers for holes by photoemission on MoS₂ and WS₂ of one or more layers. A change of insulator was 1.31 eV off (root mean square), where 0.5 was allowed and predicting no change gives 1.28. The values were 1.0 eV off, and the worst, one each of TiO₂ and ZnO, 2.5 eV. Three changes of channel on silica were 0.95 eV off, against 0.57. Six conduction edges by internal photoemission were from 0.4 eV too low to 1.4 eV too high. These figures are from before hydrogen was tethered to the anions in the melt. The channel's gap, which the barrier for electrons subtracts, is unchecked, as are the density, the permittivity and the bonds.", "properties": {}}, "caveats": ["The barriers rest on the dipoles of the film's faces, which the potential and the assumed amount of hydrogen set, and the standard errors leave that out. The potential feels no long-range field, and nothing keeps a film unpolarised. So a stack's barriers are for the film's middle, between faces whose own can differ by 2 eV. An insulator that is grown on a sheet may meet it quite differently, and its screening of the sheet's gap isn't included.", "A stack has a gap if r²SCAN gives it over 0.3 eV at its one k-point. The others are averaged in, and the mean is unsound if they are the majority.", "By our own rule, a cell is partly crystallised if its cations' strongest Bragg peak is over half a perfect crystal's. Glassy ones have 0.15 to 0.4 of it, and some lie between.", "The hybrid's gaps of these glasses can miss those of real films by about 2 eV either way. Silica's is 9.9 eV against a measured 8.9 (Afanas'ev and Stesmans, 2000).", "The quick quench leaves defects in some films, such as molecules of water, or silicon with under four anions."], "this_stack": {"electron_barrier_ev": 0.4, "hole_barrier_ev": 2.456, "r2scan_gap_at_one_k_point_ev": 1.675}, "mean_of_all_stacks": {"electron_barrier_ev": 0.052, "hole_barrier_ev": 2.803, "percent_with_a_gap": 100.0}, "partly_crystallised": false, "strongest_bragg_peak_of_the_cations": 0.22, "closest_pair_across_without_hydrogen": {"atoms": "Se–O", "angstrom": 3.15}, "hydrogens_on_no_anion": 0, "oxygens_with_two_or_more_hydrogens": 0, "quench_ps": 13.8, "structure_from_learned_potential": {"lattice_angstrom": [[11.46, 0.0, 0.0], [-5.73, 9.924, 0.0], [0.0, 0.0, 25.899]], "sites_fractional": [["Mo", 0.171, 0.6754, 0.0602], ["Se", 0.8378, 0.3414, 0.997], ["Se", 0.8374, 0.3421, 0.1248], ["Mo", 0.3378, 0.0087, 0.0605], ["Se", 0.0037, 0.6749, 0.9967], ["Se", 0.0041, 0.6748, 0.1241], ["Mo", 0.1722, 0.1758, 0.0612], ["Se", 0.8385, 0.8423, 0.9967], ["Se", 0.8371, 0.8413, 0.1243], ["Mo", 0.3378, 0.5092, 0.0598], ["Se", 0.0062, 0.1769, 0.9979], ["Se", 0.0038, 0.1752, 0.1248], ["Mo", 0.5045, 0.8432, 0.0595], ["Se", 0.1703, 0.5085, 0.9964], ["Se", 0.1723, 0.51, 0.1243], ["Mo", 0.5046, 0.3418, 0.0606], ["Se", 0.1709, 0.0091, 0.997], ["Se", 0.1709, 0.0083, 0.1245], ["Mo", 0.6716, 0.6751, 0.0597], ["Se", 0.3381, 0.3418, 0.9968], ["Se", 0.3387, 0.3439, 0.1245], ["Mo", 0.8371, 0.0083, 0.0607], ["Se", 0.5046, 0.6757, 0.9954], ["Se", 0.5054, 0.677, 0.1221], ["Mo", 0.6712, 0.175, 0.061], ["Se", 0.3369, 0.8424, 0.9961], ["Se", 0.3379, 0.8418, 0.1238], ["Mo", 0.8372, 0.5078, 0.0606], ["Se", 0.5049, 0.175, 0.9969], ["Se", 0.5039, 0.1751, 0.1245], ["Mo", 0.0043, 0.8417, 0.0606], ["Se", 0.6709, 0.5074, 0.9963], ["Se", 0.671, 0.5093, 0.1243], ["Mo", 0.0044, 0.343, 0.0611], ["Se", 0.6721, 0.0099, 0.9964], ["Se", 0.6703, 0.0075, 0.1245], ["O", 0.8591, 0.9354, 0.3988], ["Ti", 0.5236, 0.9243, 0.3533], ["Ti", 0.8122, 0.6755, 0.7649], ["O", 0.7573, 0.2379, 0.2717], ["O", 0.7081, 0.2036, 0.5366], ["Ti", 0.6332, 0.6871, 0.5795], ["O", 0.424, 0.0885, 0.707], ["O", 0.5201, 0.7567, 0.608], ["O", 0.4726, 0.6298, 0.2327], ["O", 0.5133, 0.6184, 0.3478], ["Ti", 0.0463, 0.4248, 0.4247], ["O", 0.1899, 0.813, 0.7221], ["O", 0.7716, 0.6489, 0.5874], ["O", 0.3208, 0.2399, 0.3558], ["O", 0.7545, 0.549, 0.6882], ["O", 0.56, 0.4176, 0.4019], ["O", 0.0536, 0.8246, 0.3824], ["O", 0.2859, 0.0701, 0.6208], ["Ti", 0.7747, 0.8671, 0.4723], ["O", 0.66, 0.2176, 0.4171], ["O", 0.7092, 0.8369, 0.538], ["O", 0.2842, 0.6588, 0.652], ["Ti", 0.9461, 0.6372, 0.3846], ["O", 0.3744, 0.1209, 0.44], ["Ti", 0.4531, 0.2196, 0.3789], ["O", 0.4313, 0.5991, 0.4515], ["Ti", 0.3011, 0.1836, 0.6728], ["O", 0.5458, 0.9428, 0.428], ["O", 0.2194, 0.434, 0.3782], ["Ti", 0.3972, 0.8153, 0.6037], ["O", 0.614, 0.5257, 0.2766], ["Ti", 0.5261, 0.1554, 0.5607], ["Ti", 0.0136, 0.9336, 0.4185], ["O", 0.7514, 0.158, 0.6574], ["O", 0.9044, 0.3934, 0.4715], ["O", 0.1704, 0.0621, 0.7191], ["Ta", 0.533, 0.8726, 0.7725], ["O", 0.0104, 0.9784, 0.624], ["O", 0.9323, 0.1016, 0.7034], ["O", 0.6204, 0.8146, 0.7191], ["O", 0.5571, 0.8525, 0.2961], ["Ti", 0.8185, 0.1543, 0.7317], ["O", 0.8414, 0.0101, 0.9002], ["O", 0.3479, 0.5246, 0.8394], ["O", 0.6037, 0.234, 0.6219], ["O", 0.4177, 0.2151, 0.5383], ["Ti", 0.5569, 0.0727, 0.6688], ["O", 0.229, 0.8173, 0.6006], ["O", 0.4934, 0.9991, 0.5971], ["Ta", 0.4653, 0.6896, 0.6831], ["O", 0.5767, 0.6146, 0.6513], ["O", 0.7691, 0.8091, 0.2697], ["Ti", 0.2799, 0.1837, 0.4941], ["O", 0.5088, 0.5603, 0.5368], ["Ti", 0.6654, 0.1101, 0.468], ["O", 0.7892, 0.0539, 0.4611], ["O", 0.8877, 0.8235, 0.7226], ["Ti", 0.9776, 0.4997, 0.7488], ["O", 0.0115, 0.0309, 0.8183], ["O", 0.6286, 0.0511, 0.7372], ["O", 0.407, 0.9267, 0.7937], ["O", 0.3762, 0.7565, 0.3714], ["O", 0.9347, 0.8802, 0.4817], ["Ti", 0.1759, 0.2518, 0.3878], ["O", 0.2104, 0.2608, 0.6454], ["Ti", 0.391, 0.9658, 0.4359], ["O", 0.247, 0.448, 0.566], ["O", 0.0269, 0.6386, 0.5292], ["Ti", 0.8586, 0.5011, 0.5037], ["Ti", 0.375, 0.6021, 0.3856], ["O", 0.1649, 0.9286, 0.53], ["O", 0.6317, 0.8651, 0.8267], ["O", 0.7966, 0.6578, 0.3539], ["Ti", 0.9918, 0.9871, 0.6937], ["Ti", 0.6703, 0.4944, 0.341], ["Ti", 0.5922, 0.714, 0.286], ["O", 0.8301, 0.7809, 0.8271], ["O", 0.9153, 0.602, 0.781], ["O", 0.4895, 0.0351, 0.4992], ["Ta", 0.7439, 0.2598, 0.344], ["O", 0.72, 0.0725, 0.355], ["Ti", 0.1523, 0.7138, 0.666], ["Ti", 0.2818, 0.4918, 0.775], ["O", 0.8177, 0.4584, 0.3482], ["Ti", 0.8565, 0.5919, 0.6302], ["O", 0.239, 0.2414, 0.8765], ["O", 0.3854, 0.698, 0.755], ["Ti", 0.5673, 0.4965, 0.7034], ["O", 0.4007, 0.5142, 0.7159], ["O", 0.2175, 0.3095, 0.7752], ["O", 0.0177, 0.7555, 0.636], ["O", 0.0356, 0.146, 0.3482], ["O", 0.0617, 0.5692, 0.3897], ["O", 0.436, 0.0251, 0.3619], ["O", 0.152, 0.1775, 0.5388], ["O", 0.0343, 0.2465, 0.4337], ["Ti", 0.8291, 0.9664, 0.8331], ["O", 0.8822, 0.609, 0.4482], ["O", 0.9638, 0.2735, 0.5904], ["Ti", 0.1298, 0.9295, 0.598], ["O", 0.5833, 0.2834, 0.3265], ["Ti", 0.8072, 0.2717, 0.5987], ["O", 0.3582, 0.3507, 0.4678], ["O", 0.6681, 0.4509, 0.502], ["O", 0.1271, 0.5046, 0.7708], ["Ti", 0.3226, 0.5672, 0.5131], ["O", 0.2407, 0.8196, 0.4555], ["O", 0.6322, 0.5634, 0.7678], ["Ta", 0.5582, 0.5053, 0.4692], ["Ti", 0.3075, 0.9787, 0.7569], ["O", 0.0013, 0.5505, 0.6795], ["Ti", 0.8903, 0.1199, 0.3904], ["O", 0.4605, 0.8807, 0.6759], ["O", 0.8324, 0.1024, 0.7967], ["O", 0.917, 0.3031, 0.3689], ["O", 0.6817, 0.6845, 0.453], ["O", 0.8581, 0.3254, 0.744], ["O", 0.4649, 0.3235, 0.6912], ["O", 0.2823, 0.0735, 0.8075], ["Ti", 0.1884, 0.7757, 0.5224], ["Ti", 0.1851, 0.1595, 0.8123], ["O", 0.1796, 0.5161, 0.4743], ["O", 0.1506, 0.1025, 0.4346], ["Ti", 0.1314, 0.28, 0.5869], ["O", 0.8451, 0.4499, 0.5875], ["O", 0.3349, 0.7292, 0.5366], ["H", 0.4176, 0.6686, 0.2242], ["H", 0.6954, 0.2326, 0.2456], ["H", 0.833, 0.8052, 0.2929], ["H", 0.5328, 0.4541, 0.2615], ["H", 0.9224, 0.8158, 0.8382], ["H", 0.3339, 0.4469, 0.8594], ["H", 0.9266, 0.0773, 0.9144], ["H", 0.2794, 0.2065, 0.8999]]}, "structure_after_r2scan": {"lattice_angstrom": [[11.46, 0.0, 0.0], [-5.73, 9.924, 0.0], [0.0, 0.0, 25.899]], "sites_fractional": [["Mo", 0.2199, 0.7097, 0.0616], ["Se", 0.8863, 0.3759, 0.9977], ["Se", 0.8865, 0.3764, 0.1262], ["Mo", 0.3865, 0.0427, 0.0619], ["Se", 0.0527, 0.7092, 0.9976], ["Se", 0.053, 0.7096, 0.1257], ["Mo", 0.2202, 0.2098, 0.0617], ["Se", 0.8867, 0.8761, 0.9974], ["Se", 0.8864, 0.876, 0.1259], ["Mo", 0.3872, 0.5434, 0.0616], ["Se", 0.0532, 0.2099, 0.998], ["Se", 0.0531, 0.2093, 0.1259], ["Mo", 0.5532, 0.8765, 0.0614], ["Se", 0.2199, 0.5429, 0.9975], ["Se", 0.2206, 0.5436, 0.1258], ["Mo", 0.5533, 0.3764, 0.0618], ["Se", 0.2203, 0.043, 0.9975], ["Se", 0.2196, 0.0429, 0.1258], ["Mo", 0.7204, 0.7096, 0.0614], ["Se", 0.3869, 0.3763, 0.9974], ["Se", 0.3867, 0.3768, 0.1259], ["Mo", 0.8861, 0.0424, 0.0617], ["Se", 0.5536, 0.7099, 0.9971], ["Se", 0.5549, 0.7108, 0.1252], ["Mo", 0.72, 0.2094, 0.062], ["Se", 0.3863, 0.8764, 0.9974], ["Se", 0.3865, 0.8758, 0.1259], ["Mo", 0.8861, 0.5426, 0.0618], ["Se", 0.5534, 0.2094, 0.9979], ["Se", 0.5531, 0.2095, 0.1262], ["Mo", 0.0531, 0.8763, 0.0616], ["Se", 0.7197, 0.5424, 0.9974], ["Se", 0.7198, 0.5433, 0.1261], ["Mo", 0.0532, 0.3765, 0.0619], ["Se", 0.7196, 0.0433, 0.9976], ["Se", 0.7196, 0.0422, 0.126], ["O", 0.8052, 0.9029, 0.3952], ["Ti", 0.5078, 0.8981, 0.3545], ["Ti", 0.8227, 0.6798, 0.7777], ["O", 0.7395, 0.2301, 0.273], ["O", 0.6916, 0.1857, 0.535], ["Ti", 0.6163, 0.6762, 0.5774], ["O", 0.4117, 0.0831, 0.7074], ["O", 0.4852, 0.7222, 0.6051], ["O", 0.4282, 0.5905, 0.2339], ["O", 0.4958, 0.5861, 0.3469], ["Ti", 0.0293, 0.4183, 0.4202], ["O", 0.1897, 0.8206, 0.7268], ["O", 0.7596, 0.6396, 0.579], ["O", 0.2888, 0.2199, 0.3578], ["O", 0.7354, 0.5138, 0.6748], ["O", 0.5303, 0.3931, 0.4028], ["O", 0.0242, 0.8147, 0.3747], ["O", 0.2702, 0.0732, 0.6237], ["Ti", 0.7478, 0.8332, 0.4651], ["O", 0.6372, 0.1962, 0.4185], ["O", 0.6813, 0.8153, 0.533], ["O", 0.2819, 0.68, 0.6585], ["Ti", 0.9219, 0.6239, 0.3799], ["O", 0.3521, 0.0973, 0.4382], ["Ti", 0.4247, 0.2051, 0.3803], ["O", 0.4109, 0.573, 0.4529], ["Ti", 0.2895, 0.1951, 0.6734], ["O", 0.5263, 0.9179, 0.4296], ["O", 0.196, 0.412, 0.3802], ["Ti", 0.3783, 0.8064, 0.6057], ["O", 0.5856, 0.4916, 0.2744], ["Ti", 0.5109, 0.1471, 0.5579], ["Ti", 0.9841, 0.9294, 0.4049], ["O", 0.7464, 0.1712, 0.6584], ["O", 0.8945, 0.3906, 0.4697], ["O", 0.1643, 0.0855, 0.7227], ["Ta", 0.5653, 0.8968, 0.781], ["O", 0.0014, 0.974, 0.6366], ["O", 0.9218, 0.1061, 0.7043], ["O", 0.6503, 0.846, 0.7226], ["O", 0.5359, 0.8227, 0.2973], ["Ti", 0.8034, 0.1544, 0.7285], ["O", 0.8826, 0.0392, 0.8953], ["O", 0.3735, 0.5407, 0.8352], ["O", 0.5947, 0.2332, 0.6179], ["O", 0.4046, 0.2097, 0.5346], ["Ti", 0.546, 0.0796, 0.6669], ["O", 0.2115, 0.8139, 0.6023], ["O", 0.458, 0.9956, 0.5975], ["Ta", 0.4968, 0.7222, 0.6857], ["O", 0.6138, 0.6532, 0.6555], ["O", 0.7282, 0.7677, 0.256], ["Ti", 0.2458, 0.1484, 0.4984], ["O", 0.4912, 0.532, 0.5394], ["Ti", 0.6439, 0.0888, 0.4682], ["O", 0.7746, 0.0405, 0.4606], ["O", 0.8888, 0.8096, 0.73], ["Ti", 0.9867, 0.4995, 0.7525], ["O", 0.9886, 0.0299, 0.7957], ["O", 0.6141, 0.062, 0.7337], ["O", 0.4288, 0.9402, 0.8015], ["O", 0.3586, 0.7269, 0.3744], ["O", 0.91, 0.8577, 0.4706], ["Ti", 0.1626, 0.2367, 0.4023], ["O", 0.204, 0.2762, 0.6451], ["Ti", 0.3723, 0.947, 0.434], ["O", 0.2236, 0.4461, 0.5607], ["O", 0.0082, 0.6448, 0.5297], ["Ti", 0.8457, 0.4976, 0.5004], ["Ti", 0.3589, 0.5748, 0.3855], ["O", 0.1538, 0.9379, 0.5332], ["O", 0.6336, 0.8414, 0.8357], ["O", 0.7729, 0.6389, 0.3476], ["Ti", 0.9796, 0.9872, 0.7064], ["Ti", 0.6398, 0.474, 0.3411], ["Ti", 0.559, 0.6789, 0.2822], ["O", 0.8375, 0.7817, 0.8396], ["O", 0.921, 0.598, 0.7857], ["O", 0.4696, 0.0192, 0.4984], ["Ta", 0.7177, 0.2402, 0.3447], ["O", 0.6971, 0.0547, 0.3548], ["Ti", 0.1408, 0.7169, 0.6703], ["Ti", 0.2987, 0.5025, 0.7722], ["O", 0.786, 0.4358, 0.3522], ["Ti", 0.8459, 0.5862, 0.6218], ["O", 0.1838, 0.2041, 0.871], ["O", 0.4169, 0.7288, 0.755], ["Ti", 0.5779, 0.5052, 0.7004], ["O", 0.4177, 0.537, 0.7134], ["O", 0.2308, 0.3215, 0.7734], ["O", 0.0017, 0.7491, 0.6386], ["O", 0.0132, 0.0968, 0.3634], ["O", 0.0383, 0.5545, 0.382], ["O", 0.4149, 0.9913, 0.3607], ["O", 0.1333, 0.166, 0.5434], ["O", 0.0143, 0.2371, 0.437], ["Ti", 0.8255, 0.9591, 0.8345], ["O", 0.8684, 0.6036, 0.4444], ["O", 0.9468, 0.2601, 0.5888], ["Ti", 0.1153, 0.9288, 0.6035], ["O", 0.5547, 0.2587, 0.3285], ["Ti", 0.7942, 0.2665, 0.5953], ["O", 0.3144, 0.3129, 0.4623], ["O", 0.6533, 0.4281, 0.4998], ["O", 0.1468, 0.522, 0.7704], ["Ti", 0.3014, 0.5685, 0.5102], ["O", 0.2139, 0.8112, 0.455], ["O", 0.6474, 0.5627, 0.765], ["Ta", 0.5294, 0.4739, 0.473], ["Ti", 0.3191, 0.9761, 0.7626], ["O", 0.0014, 0.5476, 0.684], ["Ti", 0.8655, 0.1036, 0.3944], ["O", 0.4929, 0.8926, 0.6668], ["O", 0.7718, 0.0574, 0.7928], ["O", 0.8942, 0.2815, 0.3696], ["O", 0.6551, 0.6461, 0.4523], ["O", 0.8697, 0.3227, 0.7533], ["O", 0.4566, 0.331, 0.6896], ["O", 0.2676, 0.0635, 0.8071], ["Ti", 0.1713, 0.7792, 0.5233], ["Ti", 0.1704, 0.152, 0.8027], ["O", 0.1657, 0.5236, 0.4686], ["O", 0.1245, 0.0734, 0.4412], ["Ti", 0.1175, 0.2804, 0.5867], ["O", 0.8406, 0.443, 0.5818], ["O", 0.3153, 0.7299, 0.5358], ["H", 0.3767, 0.6272, 0.2186], ["H", 0.6898, 0.2239, 0.2423], ["H", 0.7962, 0.7573, 0.2741], ["H", 0.5061, 0.4201, 0.2583], ["H", 0.9116, 0.7953, 0.8613], ["H", 0.3552, 0.4683, 0.859], ["H", 0.9718, 0.1139, 0.9029], ["H", 0.2342, 0.1879, 0.8972]]}, "definitions": "The barrier for holes is the channel's valence edge less the insulator's, and that for electrons is the insulator's conduction edge less the channel's. By our own rule, the glass's valence edge passes over one filled level for every 20 anions, which in oxides usually puts it 0.2 to 0.7 eV under the highest, and with nitrogen can put it further. Its conduction edge passes over up to as many empty levels that are spread over fewer than ten atoms.", "run_times": ["r²SCAN and HSE06 on the channel in our DFT code, 2 runs (3 to 12 atoms): 10 to 58 s each on 16 vCPUs (AMD EPYC).", "melt, quench and vibrations of the glass with PET-MAD, 6 runs (107 atoms): 2,342 to 2,543 s each on 4 vCPUs (AMD EPYC).", "r²SCAN relaxation of the glass in our DFT code, 6 runs (107 atoms): 296 to 766 s each on 16 vCPUs (AMD EPYC).", "levels of the glass in our DFT code, once with HSE06 and twice with dielectric-dependent PBE0, 6 runs (107 atoms): 340 to 568 s each on 16 vCPUs (AMD EPYC, Intel Xeon).", "melt and quench of the film with PET-MAD, 16 runs (134 atoms): 2,154 to 2,543 s each on 4 vCPUs (AMD EPYC, Intel Xeon).", "relaxation of the sheet on the film with PET-MAD and D3, 16 runs (170 atoms): 380 to 1,174 s each on 4 vCPUs (AMD EPYC, Intel Xeon).", "r²SCAN+rVV10 relaxation of the stack in our DFT code, 16 runs (170 atoms): 89 to 233 s each on 16 vCPUs (AMD EPYC, Intel Xeon)."]}